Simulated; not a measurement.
{"formula": "Rb5AlMo4O16", "space_group": "P1", "property": "electric field gradients and quadrupole couplings", "method": {"name": "r²SCAN", "program": "dft", "known_error": "In our tests on 74 crystals, 83 quadrupole couplings of various elements lay typically 10% from the measured ones, and within 25% four times in five, though small ones can be far off."}, "notes": ["The gradients are for atoms at rest. Vzz is the tensor's principal value of largest size. A coupling is the size of eQVzz/h, for the isotope's tabulated quadrupole moment Q (Stone, IAEA, INDC(NDS)-0833, 2021). A site's number counts its element's sites in the structure's order.", "The remaining notes are on the crystal's structure and ground state.", "In a wide-gap oxide of Ti, V, Nb, Ta, Mo or W, the gap in r²SCAN is typically 0 to 15% below the measured edge of absorption, by our tests."], "caution": "Some of these results are doubtful; see the notes after them.", "structure": {"cell": {"a": 5.996, "b": 8.44, "c": 10.602, "alpha": 70.2, "beta": 84.7, "gamma": 86.72}, "sites": [["Rb", "1a", 0, 0, 0], ["Rb", "1a", -0.0326, 0.4738, 0.1978], ["Rb", "1a", 0.0366, 0.5773, 0.8315], ["Rb", "1a", 0.4221, 0.6771, 0.2707], ["Rb", "1a", 0.5357, 0.3561, 0.7403], ["Al", "1a", 0.6103, 0.1313, 0.449], ["Mo", "1a", 0.0716, 0.1388, 0.6209], ["Mo", "1a", 0.5121, 0.7792, 0.9069], ["Mo", "1a", 0.5222, 0.2192, 0.1244], ["Mo", "1a", 0.8573, 0.7441, 0.446], ["O", "1a", 0.082, 0.7011, 0.5451], ["O", "1a", 0.0308, 0.9389, 0.728], ["O", "1a", 0.0471, 0.2684, 0.7177], ["O", "1a", 0.2658, 0.7075, 0.0139], ["O", "1a", 0.2637, 0.3002, 0.0635], ["O", "1a", 0.3499, 0.1621, 0.5312], ["O", "1a", 0.5314, 0.0047, 0.154], ["O", "1a", 0.4937, 0.0012, 0.8334], ["O", "1a", 0.5456, 0.676, 0.7865], ["O", "1a", 0.5734, 0.2627, 0.2814], ["O", "1a", 0.6931, 0.5664, 0.4893], ["O", "1a", 0.6813, 0.928, 0.4537], ["O", "1a", 0.7378, 0.7182, 0.0119], ["O", "1a", 0.7372, 0.3081, 0.0025], ["O", "1a", 0.8467, 0.1994, 0.5051], ["O", "1a", 0.9682, 0.7764, 0.2805]], "relaxed_in": "r²SCAN", "starting_structure": "a calculated one from the Alexandria database"}, "values": {"sites": {"Rb1": {"Vzz_1e21_V_per_m2": -4.73, "asymmetry": 0.79, "isotope": "87Rb", "quadrupole_coupling_size_MHz": 15.3, "highest_NQR_line_MHz": 8.38}, "Rb2": {"Vzz_1e21_V_per_m2": 4.75, "asymmetry": 0.76, "isotope": "87Rb", "quadrupole_coupling_size_MHz": 15.3, "highest_NQR_line_MHz": 8.38}, "Rb3": {"Vzz_1e21_V_per_m2": 2.66, "asymmetry": 0.89, "isotope": "87Rb", "quadrupole_coupling_size_MHz": 8.58, "highest_NQR_line_MHz": 4.82}, "Rb4": {"Vzz_1e21_V_per_m2": -5.67, "asymmetry": 0.5, "isotope": "87Rb", "quadrupole_coupling_size_MHz": 18.3, "highest_NQR_line_MHz": 9.53}, "Rb5": {"Vzz_1e21_V_per_m2": -6.32, "asymmetry": 0.73, "isotope": "87Rb", "quadrupole_coupling_size_MHz": 20.4, "highest_NQR_line_MHz": 11.1}, "Al": {"Vzz_1e21_V_per_m2": -1.53, "asymmetry": 0.23, "Vzz_axis": "at 32° to its shortest bond (to O)", "isotope": "27Al", "quadrupole_coupling_size_MHz": 5.41, "highest_NQR_line_MHz": 1.61}, "Mo1": {"Vzz_1e21_V_per_m2": -3.75, "asymmetry": 0.4, "isotope": "95Mo", "quadrupole_coupling_size_MHz": 1.99, "highest_NQR_line_MHz": 0.581}, "Mo2": {"Vzz_1e21_V_per_m2": 4.45, "asymmetry": 0.98, "isotope": "95Mo", "quadrupole_coupling_size_MHz": 2.37, "highest_NQR_line_MHz": 0.627}, "Mo3": {"Vzz_1e21_V_per_m2": -3.32, "asymmetry": 0.31, "isotope": "95Mo", "quadrupole_coupling_size_MHz": 1.77, "highest_NQR_line_MHz": 0.52}, "Mo4": {"Vzz_1e21_V_per_m2": -5.05, "asymmetry": 0.99, "isotope": "95Mo", "quadrupole_coupling_size_MHz": 2.69, "highest_NQR_line_MHz": 0.713}, "O1": {"Vzz_1e21_V_per_m2": -1.33, "asymmetry": 0.42, "isotope": "17O", "quadrupole_coupling_size_MHz": 0.824, "highest_NQR_line_MHz": 0.239}, "O2": {"Vzz_1e21_V_per_m2": -1.97, "asymmetry": 0.59, "isotope": "17O", "quadrupole_coupling_size_MHz": 1.22, "highest_NQR_line_MHz": 0.345}, "O3": {"Vzz_1e21_V_per_m2": -2.57, "asymmetry": 0.08, "isotope": "17O", "quadrupole_coupling_size_MHz": 1.59, "highest_NQR_line_MHz": 0.476}, "O4": {"Vzz_1e21_V_per_m2": 1.71, "asymmetry": 0.46, "isotope": "17O", "quadrupole_coupling_size_MHz": 1.06, "highest_NQR_line_MHz": 0.305}, "O5": {"Vzz_1e21_V_per_m2": -2.12, "asymmetry": 0.45, "isotope": "17O", "quadrupole_coupling_size_MHz": 1.31, "highest_NQR_line_MHz": 0.38}, "O6": {"Vzz_1e21_V_per_m2": 5.06, "asymmetry": 0.22, "isotope": "17O", "quadrupole_coupling_size_MHz": 3.13, "highest_NQR_line_MHz": 0.931}, "O7": {"Vzz_1e21_V_per_m2": -2.03, "asymmetry": 0.96, "isotope": "17O", "quadrupole_coupling_size_MHz": 1.26, "highest_NQR_line_MHz": 0.335}, "O8": {"Vzz_1e21_V_per_m2": -1.33, "asymmetry": 0.81, "isotope": "17O", "quadrupole_coupling_size_MHz": 0.822, "highest_NQR_line_MHz": 0.224}, "O9": {"Vzz_1e21_V_per_m2": -1.54, "asymmetry": 0.55, "isotope": "17O", "quadrupole_coupling_size_MHz": 0.952, "highest_NQR_line_MHz": 0.271}, "O10": {"Vzz_1e21_V_per_m2": 4.2, "asymmetry": 0.31, "isotope": "17O", "quadrupole_coupling_size_MHz": 2.6, "highest_NQR_line_MHz": 0.765}, "O11": {"Vzz_1e21_V_per_m2": -1.85, "asymmetry": 0.72, "isotope": "17O", "quadrupole_coupling_size_MHz": 1.14, "highest_NQR_line_MHz": 0.316}, "O12": {"Vzz_1e21_V_per_m2": 5.06, "asymmetry": 0.12, "isotope": "17O", "quadrupole_coupling_size_MHz": 3.13, "highest_NQR_line_MHz": 0.938}, "O13": {"Vzz_1e21_V_per_m2": 1.49, "asymmetry": 0.76, "isotope": "17O", "quadrupole_coupling_size_MHz": 0.922, "highest_NQR_line_MHz": 0.254}, "O14": {"Vzz_1e21_V_per_m2": -2.26, "asymmetry": 0.76, "isotope": "17O", "quadrupole_coupling_size_MHz": 1.4, "highest_NQR_line_MHz": 0.386}, "O15": {"Vzz_1e21_V_per_m2": 4.86, "asymmetry": 0.57, "isotope": "17O", "quadrupole_coupling_size_MHz": 3.01, "highest_NQR_line_MHz": 0.855}, "O16": {"Vzz_1e21_V_per_m2": -2.07, "asymmetry": 0.53, "isotope": "17O", "quadrupole_coupling_size_MHz": 1.28, "highest_NQR_line_MHz": 0.366}}}, "ground_state": {"method": "r²SCAN", "program": "dft", "energy_above_hull_meV_per_atom": 48, "magnetic_order": "none"}, "notes_on_the_results": {"notes": ["By Löwdin's projections, Al's p orbital along the axis of Vzz holds 0.41 electrons, and the two across it 0.39 each on average. These counts move charge from anions to cations, so they compare only between sites with like neighbours, and to about 0.03 electron. In our tests an imbalance of under 0.2 electron followed the gradient poorly.", "Where the asymmetry is near 1, Vzz's sign and axis say little.", "The remaining notes are on the crystal's structure and ground state.", "The crystal's relaxation moved far from the starting structure."]}, "run_times": {"this_property": ["r²SCAN single point with electric field gradients (26 atoms, 96 k-points): 36 s on 16 vCPUs (Intel Xeon).", "r²SCAN single point (26 atoms, 96 k-points): 67 s on 16 vCPUs (Intel Xeon).", "Together these used 27 vCPU-minutes."]}}